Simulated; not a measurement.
{"material": "amorphous Zn₆₁In₃₃W₆ oxide", "family": "amorphous oxide semiconductors", "design": {"base": "Zn", "second": "W", "second_percent": 6, "third": "In", "third_percent": 33, "fourth": null, "fourth_percent": 0}, "nominal_atomic_percent": {"In": 14.44, "O": 56.24, "W": 2.63, "Zn": 26.7}, "method": "One cell of this glass, which learned potentials quenched from the melt and DFT then relaxed. One cell's values scatter about the glass's. Springs kept the hot anions from pairing. So fast a quench leaves more disorder than a real glass has, and the composition may really crystallise or unmix. VASP then calculated the cells in r²SCAN+rVV10 at one k-point, without spin. A cell counts as relaxed if no force is over 0.15 eV/Å. A learned potential proposes how the ions follow a strain or a field, and directions in which it slides are pinned. That can leave one cell's modulus a fifth too high. The moduli are Voigt's averages, an upper bound. Neighbours are counted within 1.32 times the cation's usual distance to its three nearest anions, and their means are over the cations. The mean bond length averages each kind of bond's median. The formation energy is from the elements' crystals and molecules, whose runs had their own cutoff and k-meshes, with no correction. The electrons' responses are plain r²SCAN's. ε∞ is from our DFT code, by perturbation theory on a 3×3×3 mesh, with the cells as VASP had relaxed them. The ions' part of κ is VASP's, with Born charges from a finite field at one k-point. The spectrum is VASP's, of independent electrons on a 3×3×3 mesh, with the empty bands raised by HSE06's shift. Tauc's line is fitted where α is 30,000 to 200,000 per cm, and no gap is given where it ends well below the cells' lowest transitions. The index is at 633 nm, from our DFT code's ε∞, with that spectrum's dispersion.", "check_against_measurements": {"summary": "Against measurements on dense films and bulk glasses of oxides and oxynitrides, this method's mean error, and its root-mean-square error in a change, were: density 1% low and 5% (45 cases); Young's modulus 18% low and 21% (29 cases); index 1% high and 3% (34 cases); dielectric constant κ 3% low and 37% (76 cases); Tauc gap 13% low and 23% (31 cases, and 1 with no value). Over amorphous materials of all sorts, they were 1% high and 2% for 50 bond lengths, and 1% high and 13% for 53 coordination numbers. No formation energy or thermal conductivity was compared. Those cases had ε∞ from VASP's finite field at one k-point, so the index and κ with our DFT code's ε∞ haven't been compared with measurements.", "properties": {"density": {"bar": "met", "least_change_taken_as_resolved": "12%"}, "Young's modulus": {"bar": "missed, with an error in a change of 21% (23% among films), against a bar of 11% and 64% for predicting no change", "least_change_taken_as_resolved": "26%"}, "refractive index": {"bar": "missed, with an error in a change of 4.1% among films, against a bar of 3.5% and 19% for predicting no change", "least_change_taken_as_resolved": "7%"}, "dielectric constant κ": {"bar": "missed, with an error in a change of 37% (45% among films), against a bar of 15% and 90% for predicting no change", "least_change_taken_as_resolved": "57%"}, "mean bond length": {"bar": "missed, with an error in a change of 2.7% among films, against a bar of 2% and 22% for predicting no change", "least_change_taken_as_resolved": "4%"}, "mean coordination number": {"bar": "missed, with an error in a change of 13% (15% among films), against a bar of 10% and 69% for predicting no change", "least_change_taken_as_resolved": "17%"}}}, "atoms_in_the_cell": {"In": 16, "O": 57, "W": 2, "Zn": 27}, "density_g_per_cm3": 6.352, "youngs_modulus_gpa": 97.557, "mean_coordination": 4.822, "mean_bond_length_angstrom": 2.051, "formation_energy_ev_per_atom": -1.696, "static_dielectric_constant": 15.248, "refractive_index": 2.19, "bulk_modulus_gpa": 116.16, "shear_modulus_gpa": 35.866, "electronic_dielectric_constant": 4.489, "hse06_gap_between_levels_at_gamma_ev": 2.449, "failures": [], "structure_from_the_learned_potential": {"cubic_cell_side_angstrom": 10.881, "positions_angstrom": {"In": [[1.656, 2.765, 9.847], [10.762, 1.867, 1.972], [2.194, 3.0, 6.67], [3.519, 8.257, 3.122], [9.381, 7.421, 5.574], [6.283, 7.064, 0.792], [8.877, 9.858, 1.419], [7.616, 3.772, 2.316], [7.615, 10.307, 9.047], [10.59, 0.928, 7.179], [0.533, 10.463, 10.445], [7.225, 4.855, 5.463], [1.629, 5.105, 1.28], [9.313, 7.139, 10.247], [7.111, 4.408, 10.155], [3.458, 8.111, 8.915]], "O": [[9.067, 9.259, 10.121], [1.942, 9.449, 4.224], [8.886, 0.884, 5.979], [0.187, 9.447, 1.364], [2.929, 6.904, 4.804], [7.946, 6.328, 6.838], [9.857, 0.871, 0.343], [0.496, 3.42, 0.647], [4.736, 6.629, 8.015], [5.568, 6.073, 5.103], [4.164, 1.203, 3.905], [5.998, 4.955, 1.069], [6.494, 3.058, 6.375], [7.903, 8.65, 4.727], [3.373, 4.38, 2.454], [3.17, 1.987, 8.412], [0.78, 10.547, 8.39], [6.809, 10.394, 1.582], [8.713, 5.182, 1.193], [5.903, 0.266, 9.88], [10.385, 6.546, 8.576], [4.957, 9.242, 4.565], [5.37, 7.203, 2.653], [1.739, 1.496, 2.844], [5.014, 8.192, 10.399], [3.622, 9.56, 7.346], [2.441, 6.97, 1.885], [6.857, 9.181, 7.472], [9.755, 0.062, 3.063], [1.689, 8.624, 9.947], [3.983, 3.264, 5.352], [8.433, 5.737, 3.755], [5.375, 3.69, 9.33], [1.904, 7.626, 7.449], [8.344, 7.711, 1.451], [9.988, 9.098, 6.684], [2.698, 4.913, 7.356], [0.15, 5.269, 2.965], [6.187, 3.76, 3.804], [7.649, 2.668, 0.528], [10.767, 6.609, 0.794], [0.492, 2.774, 8.059], [6.695, 1.181, 4.032], [10.197, 7.781, 3.419], [3.981, 10.024, 1.909], [1.65, 0.993, 6.108], [10.836, 5.958, 5.795], [1.347, 3.765, 4.853], [8.639, 3.765, 8.926], [1.99, 0.963, 10.837], [5.252, 0.847, 6.392], [8.756, 1.074, 8.546], [9.338, 2.855, 3.26], [7.337, 6.542, 9.805], [2.835, 4.509, 10.429], [4.595, 1.954, 0.721], [9.023, 3.845, 6.118]], "W": [[5.432, 2.093, 5.137], [9.585, 6.341, 2.417]], "Zn": [[2.434, 8.571, 5.892], [4.361, 3.871, 0.75], [5.296, 9.774, 6.411], [2.738, 3.027, 3.646], [6.625, 7.198, 8.006], [1.035, 5.91, 7.464], [9.351, 5.1, 7.668], [8.629, 1.201, 4.119], [10.306, 3.928, 4.704], [6.414, 1.257, 0.786], [0.228, 9.557, 3.356], [5.515, 10.593, 3.211], [4.786, 1.842, 9.457], [4.005, 4.905, 8.83], [3.987, 6.033, 6.234], [2.611, 0.241, 7.769], [2.394, 0.439, 4.407], [6.295, 7.774, 4.335], [8.271, 9.923, 6.104], [1.342, 8.002, 0.818], [3.126, 0.89, 1.516], [8.131, 2.461, 7.27], [9.184, 2.282, 10.093], [5.118, 9.878, 0.36], [4.895, 5.318, 3.304], [1.435, 5.771, 4.5], [0.328, 8.572, 8.094]]}}, "structure_relaxed_by_dft": {"cubic_cell_side_angstrom": 10.847, "positions_angstrom": {"In": [[1.643, 2.763, 9.802], [10.717, 1.866, 1.976], [2.199, 2.99, 6.635], [3.504, 8.231, 3.109], [9.36, 7.385, 5.556], [6.255, 7.055, 0.795], [8.85, 9.833, 1.429], [7.592, 3.775, 2.328], [7.602, 10.269, 9.026], [10.548, 0.936, 7.141], [0.502, 10.425, 10.401], [7.2, 4.839, 5.458], [1.623, 5.085, 1.266], [9.293, 7.105, 10.204], [7.109, 4.409, 10.159], [3.437, 8.082, 8.888]], "O": [[9.072, 9.225, 10.081], [1.942, 9.415, 4.205], [8.84, 0.884, 5.968], [0.188, 9.426, 1.371], [2.926, 6.879, 4.77], [7.935, 6.303, 6.822], [9.812, 0.859, 0.359], [0.472, 3.405, 0.628], [4.721, 6.612, 7.988], [5.55, 6.047, 5.084], [4.143, 1.224, 3.89], [5.977, 4.946, 1.1], [6.453, 3.069, 6.395], [7.88, 8.606, 4.701], [3.358, 4.359, 2.428], [3.163, 2.001, 8.374], [0.763, 10.528, 8.355], [6.784, 10.342, 1.566], [8.683, 5.165, 1.161], [5.883, 0.261, 9.833], [10.367, 6.509, 8.545], [4.924, 9.217, 4.559], [5.353, 7.194, 2.647], [1.72, 1.477, 2.822], [4.974, 8.158, 10.369], [3.616, 9.54, 7.342], [2.47, 6.937, 1.851], [6.847, 9.155, 7.446], [9.716, 0.069, 3.073], [1.662, 8.593, 9.904], [3.971, 3.273, 5.338], [8.388, 5.704, 3.725], [5.372, 3.69, 9.34], [1.905, 7.603, 7.416], [8.33, 7.695, 1.458], [9.96, 9.069, 6.647], [2.699, 4.892, 7.331], [0.158, 5.258, 2.945], [6.16, 3.725, 3.811], [7.629, 2.659, 0.548], [10.743, 6.586, 0.786], [0.476, 2.788, 8.014], [6.666, 1.161, 4.025], [10.177, 7.751, 3.427], [3.958, 9.988, 1.903], [1.635, 0.989, 6.083], [10.799, 5.91, 5.772], [1.354, 3.739, 4.822], [8.613, 3.762, 8.918], [1.98, 0.948, 10.763], [5.236, 0.856, 6.397], [8.739, 1.067, 8.536], [9.312, 2.863, 3.253], [7.309, 6.54, 9.785], [2.815, 4.501, 10.385], [4.573, 1.931, 0.713], [8.983, 3.809, 6.1]], "W": [[5.417, 2.1, 5.128], [9.553, 6.333, 2.397]], "Zn": [[2.441, 8.554, 5.871], [4.356, 3.852, 0.729], [5.281, 9.75, 6.399], [2.753, 2.996, 3.615], [6.607, 7.178, 7.968], [1.047, 5.885, 7.44], [9.349, 5.053, 7.64], [8.596, 1.223, 4.114], [10.287, 3.905, 4.712], [6.393, 1.248, 0.785], [0.225, 9.54, 3.36], [5.498, 10.557, 3.198], [4.779, 1.836, 9.412], [4.005, 4.897, 8.803], [3.973, 6.004, 6.208], [2.598, 0.244, 7.76], [2.388, 0.44, 4.393], [6.265, 7.747, 4.333], [8.236, 9.896, 6.063], [1.347, 7.986, 0.825], [3.092, 0.877, 1.494], [8.076, 2.444, 7.276], [9.175, 2.287, 10.077], [5.086, 9.855, 0.345], [4.868, 5.3, 3.286], [1.441, 5.744, 4.47], [0.324, 8.546, 8.069]]}}, "run_times": ["r²SCAN response to a field in our DFT code, 4 runs (101 to 102 atoms): 29 to 42 s each on one H100."]}